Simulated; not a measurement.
{"step": "AlH2Cl* → AlH2* + Cl*", "face": "RhAl(110)", "about": "Part of a network of reactions for the thermal atomic layer deposition of RhAl on itself. The slab was cut from the crystal at rev-vdW-DF2's lattice (a = 2.990 Å), and is 6.4 Å thick, with its lowest 50% of atoms held and Al and Rh outermost. In rev-vdW-DF2 it had the lowest surface energy of 8 endings of 5 low-index faces that aren't polar, each in its smallest cell, at chemical potentials midway between those of the film's equilibria with its two neighbouring solids. In rev-vdW-DF2's tests of this slab with Cl, CO and an adatom, a finer k-mesh than the energies' moved an energy of adsorption by up to 0.04 eV (2.3%), a wider cell (where the site was the same) by 0.009 eV (0.5%), and more held layers by 0.06 eV (3.7%), where the percentages are of those energies' mean size.", "method": "Plane-wave PAW DFT in our DFT code. rev-vdW-DF2 made the structures and vibrations, from starts that learned potentials proposed, and r²SCAN+rVV10, optB88-vdW and RPBE are single points on those structures. optB88-vdW is close kin to rev-vdW-DF2, so their agreement shows little, and RPBE has no dispersion, so it binds large fragments too weakly. A star marks what is adsorbed. Each fragment is alone in its cell on a clean face, where a film that grows is crowded and rough. Energies are electronic, with no zero-point energy unless they say so. The slab is Al32Rh32, with its lowest 32 atoms held, in a cell of 1.01 nm² by 22.5 Å, with a dipole correction. Its k-mesh is 2×2 shifted for structures and 3×3 for energies, which are extrapolated from a Gaussian smearing of 0.2 eV. Each energy had a search for lower electronic states. rev-vdW-DF2's also tested for a magnet, and the other methods have spin only where it found one. Wavenumbers are with the slab held still, so by the reduced mass the stretch of a bond to one of its atoms is too low, by up to about half where that atom is much the lighter. Reactants and products are each at their lowest found, and apart, from runs that aren't among those timed here. Free molecules and solids were relaxed in rev-vdW-DF2 too, in cells and meshes of their own, and each method has one cutoff for them and the slab. Atoms count as bonded within 1.22 times the sum of their covalent radii plus 0.1 Å, and hollows of different stacking aren't told apart.", "search": "The learned potential PET-MAD began 18 scans and 40 guesses with the bonds half made, and refined the lowest, which it also tried at 24 other places. Another learned potential climbed from 32 copies of the lowest tops. DFT tried 1 of the lowest paths, and a lower one may exist. Moves between sites and conformers are taken to be faster than the step. One calculator jumped between all these structures, which is the likely cause of any warning on its trajectory's energy.", "known_errors": ["Against 15 barriers of small molecules on Ru, Rh, Ir and NiAl, derived from measurements (three are those of functionals that match molecular beams, one of them RPBE), the mean absolute error was 0.41 eV (46% of the mean size) in rev-vdW-DF2, 0.50 (55%) in r²SCAN+rVV10, 0.35 (39%) in optB88-vdW and 0.16 (18%) in RPBE. On average rev-vdW-DF2 put the 7 from the gas 0.56 eV (77%) too low, the 5 splittings on the surface 0.29 eV (31%) too low and the 3 recombinations 0.28 eV (22%) too high. In rev-vdW-DF2, 29 differences between them of over 0.2 eV (0.87 on average) were 58% off, and 86% had the right sign. So rev-vdW-DF2 missed our pass mark (0.2 eV and 25%, with differences under 50% off and 85% right in sign). RPBE met it. Trends between faces are barely tested. No measured case had a halogen, a precursor or a large ligand, or was on Mo or a silicide.", "In all 26 whole reactions that were checked against tabulated enthalpies (of metal halides, carbonyls and RuO₄), all four methods put the way from the gaseous precursor to the film too far uphill, by a mean 1.6 to 1.9 eV a molecule (47% to 57% of the mean size). Their spread doesn't show this error, and how it's shared among the steps is unknown.", "A random 162 steps were searched again on PET-MAD alone, about three times as hard and from another seed. In rev-vdW-DF2 its top was over 0.1 eV lower (about 14% of a typical barrier) in 24, and that much higher in 11. Only 10 of the lower ones were converged saddles that lead to the products, and those were at most 0.5 eV lower.", "As a test of the program alone, VASP made r²SCAN+rVV10 single points on the same structures for 1099 steps of smaller fragments without spin. Its barriers differed from our DFT code's by a mean 0.004 eV (0.6% of their mean size), and by at most 0.03."], "outcome": "The top is a saddle that was converged on DFT's forces, with a negative curvature along its mode. DFT relaxations from its two sides gave the structures before and after it. Those could stop at 0.05 eV/Å, so either may be a shelf and no true minimum.", "top_above_the_reactants_eV": {"rev-vdW-DF2": 0.63, "r²SCAN+rVV10": 0.74, "optB88-vdW": 0.57, "RPBE": 0.85, "range": "0.28 eV, 40% of their mean size (0.17 eV without RPBE)"}, "top_above_the_free_molecule_eV": {"rev-vdW-DF2": -2.51, "r²SCAN+rVV10": -2.9, "optB88-vdW": -2.37, "RPBE": -1.73, "range": "1.17 eV, 49% of their mean size (0.53 eV without RPBE)", "signs": "agree"}, "reaction_energy_eV": {"rev-vdW-DF2": 0.57, "r²SCAN+rVV10": 0.64, "optB88-vdW": 0.54, "RPBE": 0.82, "range": "0.28 eV, 44% of their mean size (0.10 eV without RPBE)", "signs": "agree"}, "rates": {"about": "By transition-state theory, at kT/h over the highest in free energy of the top and the two sides, with no tunnelling, diffusion or count of equivalent paths. Where two fragments meet, a constant is per site, and is to be multiplied by both coverages. The adsorbate's atoms vibrate harmonically on a rigid slab, with imaginary modes and those under 50 cm⁻¹ raised to that, which understates the entropy of what is loosely bound.", "°C": [200, 300, 400], "forward": {"rev-vdW-DF2_zero_point_change_to_the_top_eV": 0.01, "rev-vdW-DF2_prefactor_over_the_top_at_300_°C_per_s": "1.3e+12", "log10_rate_constant_per_s": {"rev-vdW-DF2": [5.3, 6.5, 7.3], "r²SCAN+rVV10": [4.2, 5.5, 6.5], "optB88-vdW": [5.9, 7.0, 7.8], "RPBE": [2.9, 4.5, 5.6], "range": [3.0, 2.5, 2.2], "range_without_RPBE": [1.7, 1.5, 1.3]}}, "backward": {"rev-vdW-DF2_zero_point_change_to_the_top_eV": 0.0, "rev-vdW-DF2_prefactor_over_the_top_at_300_°C_per_s": "4.0e+12", "log10_rate_constant_per_s": {"rev-vdW-DF2": [12.0, 12.1, 12.2], "r²SCAN+rVV10": [11.6, 11.7, 11.9], "optB88-vdW": [12.2, 12.3, 12.4], "RPBE": [12.2, 12.3, 12.3], "range": [0.6, 0.6, 0.5], "range_without_RPBE": [0.6, 0.6, 0.5]}}, "from_the_gas": {"about": "Of an ideal gas that is trapped at every collision, and then either leaves or takes this step, on 15 sites a nm².", "collisions_per_site_and_s_at_10_Pa": [10000.0, 9100.0, 8400.0], "log10_chance_per_collision": {"rev-vdW-DF2": [0.0, 0.0, 0.0], "r²SCAN+rVV10": [0.0, 0.0, 0.0], "optB88-vdW": [0.0, 0.0, 0.0], "RPBE": [0.0, 0.0, 0.0], "range": [0.0, 0.0, 0.0], "range_without_RPBE": [0.0, 0.0, 0.0]}}}, "in_rev-vdW-DF2": {"apart": {"AlH2Cl*": "Al to 2 Al and 2 Rh; H to 1 Rh (×2)", "AlH2*": "Al to 2 Al and 2 Rh; H to 1 Rh", "Cl*": "Cl to 1 Al and 2 Rh"}, "along_the_path": {"before": {"eV_against_the_top_on_the_structures_mesh": -0.14, "parting_Al1–Cl2_Å": 2.29, "bonded": "Al to 2 Al and 2 Rh; Cl to 1 Al; H to 1 Rh"}, "top": {"eV_against_the_top_on_the_structures_mesh": 0.0, "parting_Al1–Cl2_Å": 2.83, "bonded": "Al to 2 Al and 2 Rh; Cl to 1 Al; H to 1 Rh"}, "after": {"eV_against_the_top_on_the_structures_mesh": -0.03, "parting_Al1–Cl2_Å": 3.35, "bonded": "Al to 2 Al and 2 Rh; Cl to 1 Al and 2 Rh; H to 1 Rh"}}, "at_the_top": {"bonds_to_the_slab_Å": {"Al1–Rh(s)": [2.44, 2.54], "Al1–Al(s)": [2.79, 3.07], "Cl2–Al(s)": [2.35], "H3–Rh(s)": [1.65]}, "own_bonds_Å": {"Al1–Cl2": 2.83, "Al1–H3": 1.99, "Al1–H4": 1.58}, "bader_charge_e": 0.19, "bader_charges_e": {"Al1": 1.92, "Cl2": -0.73, "H3": -0.32, "H4": -0.68}, "work_function_eV": {"clean": 5.05, "with_it": 5.12}, "d_band_centre_of_the_bonded_atoms_when_clean_eV": -1.61, "largest_move_of_a_slab_atom_Å": 0.16, "wavenumbers_cm-1": "69i 48 132 168 218 280 306 458 466 679 1719 1899", "structure_Å": "Al1 0.00 0.00 1.90; Cl2 2.44 -1.41 2.05; H3 1.09 1.63 1.58; H4 -0.16 0.08 3.48; Al(s) -1.89 1.46 -0.03; Al(s) 1.62 -1.03 -0.12; Rh(s) 0.76 1.46 -0.03; Rh(s) -0.95 -0.98 -0.12"}}, "notes": ["No barrier was sought between the gas and its adsorbed state."], "run_times": ["a search for a fragment's poses with the learned potential PET-MAD (68 atoms): 124 s on 16 vCPUs (AMD EPYC).", "a search for a step's saddles with the learned potential PET-MAD (68 atoms): 511 s on 16 vCPUs (AMD EPYC).", "rev-vdW-DF2 search for a saddle and its ends in our DFT code, with the learned potential PET-MAD choosing the steps (68 atoms): 217 s on 16 vCPUs (AMD EPYC).", "rev-vdW-DF2 relaxation of a slab in our DFT code (64 atoms): 21 s on 16 vCPUs (AMD EPYC).", "rev-vdW-DF2 single point on a slab in our DFT code, with a search for lower electronic states, 3 runs (64 to 68 atoms): 12 to 143 s each on 16 vCPUs (AMD EPYC).", "r²SCAN+rVV10 single point on a slab in our DFT code, with a search for lower electronic states, 2 runs (64 to 68 atoms): 55 to 145 s each on 16 vCPUs (AMD EPYC, Intel Xeon).", "optB88-vdW single point on a slab in our DFT code, with a search for lower electronic states, 2 runs (64 to 68 atoms): 19 to 43 s each on 16 vCPUs (AMD EPYC, Intel Xeon).", "RPBE single point on a slab in our DFT code, with a search for lower electronic states, 2 runs (64 to 68 atoms): 16 to 34 s each on 16 vCPUs (AMD EPYC).", "searches for saddles and their ends with a learned potential, and not DFT (68 atoms): 21 s on one shared H100.", "rev-vdW-DF2 force constants of an adsorbate by finite differences in our DFT code (68 atoms): 513 s on 16 vCPUs (Intel Xeon)."]}